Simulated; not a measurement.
{"formula": "Ag2BiAsSe4", "space_group": "Imma", "property": "relaxed structure and formation energy", "method": {"name": "r²SCAN", "program": "dft", "known_error": "On compounds other than oxides and halides in our tests, it missed measured formation enthalpies by 0.06 eV per atom and volumes by 1.6% on average. Its competing phases and elements may have used any of our builds. Put on one zero, their energies agreed within 0.13 meV per atom in nine of ten, but about one magnetic run in fifty ended in another state."}, "notes": ["The values with spin–orbit coupling rest on a further run, with no atom moved. All the others leave it out. In our tests on four compounds of Pb, formation energies lay 0.12 eV per atom below measured enthalpies on average without the coupling, and 0.03 below with it.", "The hull is built from a list of measured and predicted phases of these elements, in the same method. Most of those were relaxed by a learned potential and then loosely by DFT, which in a few left the potential's cell as it was.", "In our tests the cohesive energies of 22 transition metals missed by 0.4 eV per atom on average, and a compound carries its elements' errors in proportion.", "Without spin–orbit coupling, which lowers free atoms of Tl, Pb, Bi and Po, the cohesive energy is too high.", "A label such as Ag1 counts that element's sites, in the structure's order.", "Our list of phases has no other structure of this formula, so none was compared.", "r²SCAN puts Cu's and Ag's filled d levels too high, so such a compound's gap is typically 0.6 to 1.1 eV too narrow, and can close."], "caution": "Some of these results are doubtful; see the notes after them.", "structure": {"cell": {"a": 7.974, "b": 8.182, "c": 11.399}, "sites": [["Ag", "4a", 0, 0, 0], ["Ag", "4c", 0.25, 0.25, 0.25], ["Bi", "4b", 0, 0, 0.5], ["As", "4d", 0.25, 0.25, 0.75], ["Se", "8h", 0, 0.0131, 0.7555], ["Se", "8i", 0.2393, 0.25, 0.9942]], "relaxed_in": "r²SCAN", "before_relaxation": {"source": "a calculated one from the Alexandria database", "space_group": "Imma", "cell": {"a": 8.013, "b": 8.247, "c": 11.467}, "sites": [["Ag", "4a", 0, 0, 0], ["Ag", "4c", 0.25, 0.25, 0.25], ["Bi", "4b", 0, 0, 0.5], ["As", "4d", 0.25, 0.25, 0.75], ["Se", "8h", 0, 0.0136, 0.7557], ["Se", "8i", 0.239, 0.25, 0.9939]]}}, "values": {"formation_energy_eV_per_atom": -0.179, "energy_above_hull_meV_per_atom": 60, "cohesive_energy_eV_per_atom": 2.8, "band_gap_eV": 0.0, "states_at_fermi_level_per_eV_per_atom": 0.02, "unenhanced_sommerfeld_coefficient_mJ_per_K2_per_mol_of_atoms": 0.05, "density_g_per_cm3": 7.28, "volume_Å3_per_atom": 23.24, "magnetic_order": "none", "formation_energy_with_spin_orbit_eV_per_atom": -0.146, "band_gap_with_spin_orbit_eV": 0.0, "states_at_fermi_level_with_spin_orbit_per_eV_per_atom": 0.02, "dimensions_of_bonding": 3, "is_polar": false, "nearest_neighbours_Å": {"As–Se": 2.78, "Ag–Se": 2.79, "Bi–Se": 2.91}, "neighbours": {"Ag1": "6 Se (2 at 2.79 and 4 at 2.80 Å) [AgSe₆ octahedron, angles 86 to 94°]", "Ag2": "6 Se (2 at 2.92 and 4 at 2.93 Å) [AgSe₆ octahedron, angles 86 to 94°]", "Bi": "6 Se (2 at 2.91 and 4 at 2.92 Å) [BiSe₆ octahedron]", "As": "6 Se at 2.78 Å [AsSe₆ octahedron]", "Se1": "2 As at 2.78 Å, 3 Ag (1 at 2.79 and 2 at 2.93 Å) and 1 Bi at 2.91 Å", "Se2": "1 As at 2.78 Å, 3 Ag (2 at 2.80 and 1 at 2.92 Å) and 2 Bi at 2.92 Å"}, "shortest_distances_of_other_pairs_Å": {"Ag–Ag": 3.99, "Ag–Bi": 3.99}, "lowest_mixture_of_other_formulas": [{"formula": "Ag3AsSe3", "space_group": "Pnma", "share_of_atoms": 0.438, "formation_energy_eV_per_atom": -0.153}, {"formula": "Bi2Se3", "space_group": "R-3m", "share_of_atoms": 0.312, "formation_energy_eV_per_atom": -0.431, "structure_is_from": "the Materials Project"}, {"formula": "AgAsSe2", "space_group": "R-3", "share_of_atoms": 0.25, "formation_energy_eV_per_atom": -0.152, "structure_is_by_analogy": true}], "energy_above_that_mixture_meV_per_atom": 60}, "notes_on_the_results": {"notes": ["A learned potential took the relaxation's first steps, and DFT finished it. Its relaxation looked for no distortion of lower symmetry, except any that an order of spins or orbitals brings. A separate calculation of its harmonic phonons, in the same method, gave an imaginary mode. That may mean that the crystal would distort at 0 K, but in a metal or a magnet it can also be only an error of that calculation. These values are for the structure as given.", "The states at the Fermi level are averaged over about 0.1 eV. Its bands overlap so little that this average may be what gives it most of them, so they and the Sommerfeld coefficient are only rough.", "Through its 6 Se, Ag1 shares edges with 6 Ag, 2 Bi and 4 As, and corners with 6 Bi. Through its 6 Se, Ag2 shares edges with 6 Ag, 4 Bi and 2 As, and corners with 6 As. Through its 6 Se, Bi shares edges with 6 Ag, 2 Bi and 4 As, and corners with 6 Ag. Through its 6 Se, As shares edges with 6 Ag, 4 Bi and 2 As, and corners with 6 Ag.", "The formation energy is relative to fcc Ag, rhombohedral Bi, black As (not its usual form) and trigonal Se.", "No lower state came from starting with parallel spins.", "It has no gap, as the valence and conduction bands overlap, by at least 0.03 eV.", "With spin–orbit coupling it has no gap, as the valence and conduction bands overlap by at least 0.04 eV. Without it there is none, as they overlap by at least 0.03 eV. The two overlaps come from different k-points, so a change in them needn't all be the coupling's."]}, "run_times": {"relaxation_and_ground_state": ["The learned potential PET-MAD, first guess at the structure, which DFT may not use (16 atoms): 12 s on 4 vCPUs (AMD EPYC).", "r²SCAN single point, 2 runs (16 atoms): 20 s (3×3×3 k-mesh, spin-polarised) and 30 s (108 k-points, light settings) on 4 vCPUs (Intel Xeon).", "r²SCAN single point, 3 runs (16 atoms): from 11 s (108 k-points, spin-polarised, light settings) to 17 s (288 k-points) on 16 vCPUs, summing to 42 s.", "r²SCAN relaxation, 2 runs (16 atoms): 8 s (48 k-points, 4 steps) and 10 s (5×5×5 k-mesh, 2 steps) on 16 vCPUs (Intel Xeon).", "r²SCAN single point with band energies, 3 runs (16 atoms, 5×5×5 k-mesh): from 21 s (bands at 39 k-points) to 28 s (bands at 372 k-points) on 16 vCPUs, summing to 71 s.", "r²SCAN single point with density of states (16 atoms, 4×4×4 k-mesh, 8×8×8 k-mesh for the density of states): 20 s on 16 vCPUs (Intel Xeon).", "r²SCAN+SOC single point with density of states (16 atoms, 4×4×4 k-mesh, 8×8×8 k-mesh for the density of states): 52 s on 16 vCPUs (AMD EPYC).", "r²SCAN+SOC single point with band energies (16 atoms, 4×4×4 k-mesh, bands at 11 k-points): 30 s on 16 vCPUs (AMD EPYC).", "Together these used 66 vCPU-minutes."]}}